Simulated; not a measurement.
{"formula": "Sr3SiO", "space_group": "Pnma", "property": "point defect", "of": {"defect": "N on Si's site"}, "method": {"name": "HSE06 supercell at one k-point, with the atoms held where r²SCAN+rVV10 left them after a search in PBEsol, and corrected for its size", "program": "VASP 6.6.1, with our DFT code for the band gap and the permittivities, and pydefect 0.10.1 for the correction", "known_error": "Twenty donors' levels were 0.13 eV from measured ones on average, but the eight deeper than 0.1 eV were 0.3 off and the worst 1.2."}, "notes": ["Only the nearest neighbours are listed, so longer bonds may be left out."], "caution": "Some of these results are doubtful; see the notes after them.", "values": {"host_band_gap_eV": 0.7, "stable_charges": [1, 0], "transition_levels": [{"charges": "+1/0", "above_valence_band_eV": 0.41, "below_conduction_band_eV": 0.3}]}, "structure": {"cell": {"a": 7.099, "b": 10.046, "c": 7.103}, "sites": [["Sr", "4c", 0.0069, 0.25, 0.0559], ["Sr", "8d", 0.2237, 0.0289, 0.7234], ["Si", "4c", 0.4811, 0.25, -0.0042], ["O", "4a", 0, 0, 0]], "relaxed_in": "r²SCAN+rVV10", "starting_structure": "a measured one from the Crystallography Open Database"}, "ground_state": {"method": "r²SCAN+rVV10", "program": "our DFT code", "energy_above_hull_meV_per_atom": 0, "magnetic_order": "none"}, "notes_on_the_results": {"notes": ["Charges from +1 to −1 were calculated, in a supercell of 60 atoms whose images lie 10.0 Å apart. There, at one mean-value k-point, away from Γ, VASP relaxed ten defect structures with PBEsol, and then, with r²SCAN+rVV10, the best at each charge that the defect held. A relaxation stops, often at its first step in the second functional, once it is predicted to gain under 4 meV more in the first or 8 meV in the second, and that gain is counted. One that runs out of steps may have up to 50 meV left. The size correction (after Kumagai and Oba) uses a static permittivity of 24 to 28 by axis, from our DFT code's perturbation theory with r²SCAN. That functional gives this crystal a direct gap of only 0.50 eV, so the permittivity is a rough one, from a coarse k-mesh that avoids the points of high symmetry.", "VASP then ran HSE06 on three of the defect's structures and on the perfect cell, with the atoms held. Those are the states that were stable in r²SCAN or might become so, and the hybrid hasn't tested any other charge. The valence-band top is the perfect cell's highest level, moved by r²SCAN's step from its k-point to the true top, and the gap of 0.7 eV is HSE06's by our DFT code.", "As the Fermi level rises through the gap, the defect's charge goes from +1 to 0. (+1/0) lies 0.41 eV above the valence-band top and 0.30 eV below the conduction-band bottom. No negative state was found to be stable in the gap (though the crossing (0/−1) lies only 0.04 eV inside the conduction band).", "Counting from the valence-band top, the study from r²SCAN+rVV10's energies, in the same gap, has (+1/0) at 0.37 eV.", "At a charge of +1, it has 5 Sr at 2.57 to 2.66 Å, where Si had 9 Sr at 3.19 to 3.76 Å (of which 5 Sr are now 4.02 to 4.76 Å away), and lies 1.3 Å off the site. At a charge of 0, with one unpaired electron and 47% of the atoms' spin on one N, it has 5 Sr at 2.49 to 2.58 Å, where Si had 9 Sr at 3.19 to 3.76 Å (of which 5 Sr are now 3.93 to 4.92 Å away), and lies 1.6 Å off the site.", "The remaining notes are on the crystal's structure and ground state.", "In r²SCAN+rVV10, a gap as narrow as this crystal's is often half the real one, or less."]}, "run_times": {"this_property": ["Our DFT code, r²SCAN single point, 2 runs (20 atoms): 13 s (24 k-points) and 24 s (72 k-points) on 4 vCPUs (AMD EPYC).", "Our DFT code, r²SCAN single point with band energies (20 atoms, 54 k-points, bands at 74 k-points): 15 s on 16 vCPUs (AMD EPYC).", "Our DFT code, r²SCAN single point with band energies, 2 runs (20 atoms): 17 s (54 k-points, bands at 5 k-points) and 17 s (32 k-points, bands at 4 k-points) on 4 vCPUs (AMD EPYC).", "Our DFT code, HSE06 single point (20 atoms, 32 k-points): 62 s on 32 vCPUs (AMD EPYC).", "Our DFT code, r²SCAN DFPT permittivity and Born charges with their ground state (20 atoms, 3×3×3 k-mesh): 3.2 min on 16 vCPUs (AMD EPYC).", "Our DFT code, r²SCAN DFPT Γ-point phonons with their ground state (20 atoms, 3×3×3 k-mesh): 28 min on 16 vCPUs (AMD EPYC).", "pydefect, finite-size charge corrections, 11 runs: 2 to 3 s each on 4 vCPUs (AMD EPYC), summing to 27 s.", "Its runs, timed or not, include those on the perfect crystal, and the semilocal search for the defect's structures."]}}